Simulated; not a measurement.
{"formula": "Sr2MoO4", "space_group": "Immm", "property": "a calculation that gave no result", "of": {"calculation": "a random alloy's supercell", "settings": {"element": "Mo", "by": "Co", "share": 0.75}}, "method": {"name": "a random alloy's supercell, for the crystal as relaxed in r²SCAN+U (U = 2.7 eV on Mo)", "program": "dft"}, "notes": ["The remaining notes are on the crystal's structure and ground state.", "r²SCAN+U can choose the wrong magnetic order, or give one to a crystal that really has none.", "With a U, an order of the d orbitals can distort a crystal far more than it really does."], "caution": "The crystal's structure or ground state is in some doubt; see the notes after the results.", "structure": {"cell": {"a": 3.889, "b": 4.014, "c": 12.822}, "sites": [["Sr", "4i", 0, 0, 0.3517], ["Mo", "2a", 0, 0, 0], ["O", "2b", 0, 0.5, 0.5], ["O", "2d", 0.5, 0, 0.5], ["O", "4i", 0, 0, 0.1632]], "relaxed_in": "r²SCAN+U (U = 2.7 eV on Mo)", "starting_structure": "a calculated one from the Materials Project"}, "ground_state": {"method": "r²SCAN+U", "program": "dft", "energy_above_hull_meV_per_atom": 6, "magnetic_order": "antiferromagnetic", "kind_of_order_is_decided_in_this_method": false}, "notes_on_the_results": {"notes": ["It was stopped before it finished.", "The remaining notes are on the crystal's structure and ground state.", "The crystal's relaxation began in space group I4/mmm with 7 atoms in the primitive cell, and didn't keep that symmetry.", "The magnetic order is undecided, since the states that were compared may fill their orbitals differently.", "Against the structure on which the magnetic orders were first compared, the lowest one's relaxation strains the crystal by up to 1.7%.", "The crystal comes out as a metal with its U, which suits insulators: a U favours moments, and an order of charges or orbitals that would open a gap can be missed."]}, "run_times": {"this_calculation": ["The learned potential PET-OMat, first guess at the structure, which DFT may not use (14 atoms): 8 s on 4 vCPUs (Intel Xeon).", "r²SCAN+U single point, 14 runs (14 atoms): from 11 s (36 k-points, spin-polarised, light settings) to 2.0 min (60 k-points, spin-polarised) on 4 vCPUs (AMD EPYC), summing to 7.7 min.", "r²SCAN+U single point, 16 runs (spin-polarised): from 10 s (14 atoms, 144 k-points, light settings) to 74 s (28 atoms, 320 k-points) on 16 vCPUs (AMD EPYC), summing to 7.4 min.", "r²SCAN+U search for the lowest filling of the orbitals, 2 runs (14 atoms, 16 k-points, spin-polarised, light settings): 9 s to 6.1 min each on 4 vCPUs (AMD EPYC).", "r²SCAN+U relaxation, 4 runs (spin-polarised): from 1.7 min (14 atoms, 225 k-points, 7 steps) to 4.9 min (28 atoms, 320 k-points, 5 steps) on 16 vCPUs (AMD EPYC), summing to 13 min.", "r²SCAN+U single point with band energies, 2 runs (7 atoms, 972 k-points, spin-polarised): 15 s (bands at 56 k-points) and 32 s (bands at 614 k-points) on 16 vCPUs (AMD EPYC).", "The learned potential PET-OMat, relaxations of the shaken end members, with the choice of their supercell (112 atoms): 2.0 min on 4 vCPUs (Intel Xeon).", "icet and the learned potential PET-OMat, search for a special quasirandom structure, and its relaxation to start DFT from (112 atoms): 43 s on 4 vCPUs (Intel Xeon).", "r²SCAN+U relaxation, with its SCF unconverged, 4 runs (112 atoms, 48 k-points, spin-polarised): 1.7 to 3.0 h each on 32 vCPUs, summing to 9.2 h.", "r²SCAN+U relaxation, out of memory, 2 runs (112 atoms, 48 k-points, spin-polarised): 20 to 21 s each on 32 vCPUs.", "Together these used 300 vCPU-hours."]}}